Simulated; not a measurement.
{"formula": "Ba3MnTa2O9", "space_group": "P-3m1", "property": "lattice thermal conductivity", "of": {"temperature_K": 600}, "method": {"name": "the phonons' Boltzmann equation with three-phonon, four-phonon and isotope scattering but none by spins, and wave-like tunnelling between branches, on forces from r²SCAN+U", "program": "The DFT code, phono3py 4.13 and FourPhonon 1.3, with our own scripts for the force constants", "known_error": "In our test of r²SCAN near 300 K on 7 crystals with such strongly damped phonons, it was typically a factor of 1.4 from the measured value, and mostly too low. None of those was a metal or a magnet, or held hydrogen."}, "notes": ["The crystal is taken as perfectly ordered, and any mixing of its elements on one kind of site, as in a solid solution, would usually lower the conductivity, and greatly if their masses differ widely.", "The conductivity is a mean over directions, for the perfect lattice as it is at 0 K, whether or not that survives to this temperature.", "The force constants were fitted to the forces in 44 randomly displaced supercells, with Born charges found by perturbation theory with PBEsol+U, on the crystal as relaxed in that, with a U of 3.9 eV on Mn.", "The strongest bonds set the cubic forces' share, which says little of a loosely held atom.", "The carriers' medians are weighted by the heat that each mode carries, and that of the free path needn't be the product of the other two. These medians follow whichever modes still carry the heat, so more scattering can raise them.", "Branches are counted from the lowest at each wavevector.", "The phonons' mesh has 567 wavevectors, and a listed mode's share of the heat is that of all its equivalent wavevectors together. The modes nearest Γ also stand for the longer waves that the mesh misses, so their shares, and those of the lowest frequencies, depend on the mesh. The four-phonon rates are sampled at random, so the lifetime and share of a mode that is scattered mostly that way can be far off.", "Tunnelling between branches is in the conductivity, and is left out of the shares of the heat and of the medians.", "An element's sites are numbered in the order in which the structure lists them.", "The heat capacity and the diffusivity too are the vibrations' alone.", "Wavevectors q are in the reciprocal axes of the conventional cell.", "The values leave out spin–orbit coupling.", "The remaining notes are on the crystal's structure and ground state.", "In our tests on oxides of divalent Mn or Ni, the gap in r²SCAN with a U was mostly too narrow, by up to 1.8 eV.", "r²SCAN+U can choose the wrong magnetic order, or give one to a crystal that really has none."], "caution": "Some of these results are doubtful; see the notes after them.", "structure": {"cell": {"a": 5.827, "c": 7.175}, "sites": [["Ba", "1a", 0, 0, 0], ["Ba", "2d", "1/3", "2/3", 0.3375], ["Mn", "1b", 0, 0, 0.5], ["Ta", "2d", "1/3", "2/3", 0.8272], ["O", "3e", 0.5, 0, 0], ["O", "6i", 0.1741, 0.8259, 0.68]], "relaxed_in": "r²SCAN+U (U = 1.7 eV on Mn)", "starting_structure": "a calculated one from the Materials Project"}, "values": {"conductivity_W_per_m_K": 2.4, "conductivity_by_axis_W_per_m_K": {"a": 2.6, "b": 2.6, "c": 2.1}, "isotopically_pure_conductivity_W_per_m_K": 2.4, "conductivity_in_100_nm_grains_W_per_m_K": 2.1, "conductivity_by_axis_within_one_100_nm_grain_W_per_m_K": {"a": 2.3, "b": 2.3, "c": 1.8}, "frequency_below_which_heat_is_carried_in_100_nm_grains_cm-1": {"50%": 79, "90%": 335}, "percent_of_heat_by_the_lowest_three_branches_in_100_nm_grains": 52, "lattice_thermal_diffusivity_mm2_per_s": 0.87, "isochoric_heat_capacity_MJ_per_m3_K": 2.78, "heat_carriers": {"median_free_path_nm": 7.1, "median_speed_km_per_s": 2.6, "median_lifetime_ps": 3.0, "percent_of_heat_capacity_that_carries_half_the_heat": 1.2}, "frequency_below_which_heat_is_carried_cm-1": {"50%": 70, "90%": 321}, "percent_of_heat_by_frequency_cm-1": {"0 to 50": 33, "50 to 100": 30, "100 to 150": 10, "150 to 200": 6, "200 to 250": 3, "250 to 300": 6, "300 to 350": 5, "350 to 400": 4, "over 400": 3}, "percent_of_heat_by_branch": {"1": 16, "2": 19, "3": 24, "4": 1, "5": 1, "6": 1, "7 to 45": 38}, "modes_that_carry_the_most_heat": [{"branch": 3, "at": "q = (1/9, 0, 0)", "equivalent_wavevectors": 6, "frequency_cm-1": 42, "speed_km_per_s": 5.6, "lifetime_ps": 12, "percent_of_heat": 8.1}, {"branch": 3, "at": "q = (1/9, 0, 1/7)", "equivalent_wavevectors": 6, "frequency_cm-1": 56, "speed_km_per_s": 5.3, "lifetime_ps": 6.9, "percent_of_heat": 3.5}, {"branch": 2, "at": "q = (1/9, 0, 0)", "equivalent_wavevectors": 6, "frequency_cm-1": 23, "speed_km_per_s": 3.1, "lifetime_ps": 16, "percent_of_heat": 3.2}, {"branch": 3, "at": "q = (0, 0, 1/7)", "equivalent_wavevectors": 2, "frequency_cm-1": 39, "speed_km_per_s": 5.7, "lifetime_ps": 13, "percent_of_heat": 3.0}, {"branch": 3, "at": "q = (0, 1/9, 1/7)", "equivalent_wavevectors": 6, "frequency_cm-1": 54, "speed_km_per_s": 5.1, "lifetime_ps": 5.3, "percent_of_heat": 2.5}, {"branch": 1, "at": "q = (1/9, 0, 0)", "equivalent_wavevectors": 6, "frequency_cm-1": 22, "speed_km_per_s": 3.0, "lifetime_ps": 12, "percent_of_heat": 2.3}, {"branch": 3, "at": "q = (1/9, 1/9, 1/7)", "equivalent_wavevectors": 12, "frequency_cm-1": 77, "speed_km_per_s": 4.5, "lifetime_ps": 3.6, "percent_of_heat": 2.2}, {"branch": 1, "at": "q = (0, 1/9, 1/7)", "equivalent_wavevectors": 6, "frequency_cm-1": 32, "speed_km_per_s": 3.0, "lifetime_ps": 12, "percent_of_heat": 2.0}], "heat_capacity_weighted_anharmonic_linewidth_percent_of_frequency": 5.0, "cubic_forces_at_classical_thermal_displacements_percent_of_harmonic": 21, "four_phonon_percent_of_heat_carrying_phonons_scattering": 16, "tunnelling_percent_of_conductivity": 27}, "ground_state": {"method": "r²SCAN+U", "program": "dft", "energy_above_hull_meV_per_atom": 0, "magnetic_order": "antiferromagnetic"}, "notes_on_the_results": {"notes": ["The forces are those of the antiferromagnetic state that was calculated, at 0 K. Its spins then have less symmetry than the crystal, so the fit averages the force constants over their domains, and misses the harmonic forces by 0.5%. Heat that the spins carry is left out, and so is their scattering of phonons. That scattering would lower the lattice's part, above all where the spins are disordered. In our test at 300 K, MnF₂, MnO and MnTe, and NiO and Fe₂O₃ with a U, came out at 0.7 to 1.4 times their measured conductivities, but Cr₂O₃ at 3.4 times.", "The conductivity would be 16% higher without four-phonon scattering, and unchanged in the relaxation-time approximation.", "Our own correction for the longest sound waves, which phono3py's mesh samples poorly, gives 9% of the conductivity.", "The grains' walls are taken to scatter every phonon. The conductivity in grains includes 0.64 W/(m K) of tunnelling, which was calculated again with the walls' scattering added to the modes' widths. The values by axis within one grain include tunnelling.", "Tunnelling isn't calculated again for the mean values without four-phonon scattering and with one isotope of each element, but is held at 0.64 W/(m K).", "By the fitted force constants, the lowest optical mode at Γ is 94 cm⁻¹, moving the atoms mostly along c, with 91% of its kinetic energy on Ba (72% on Ba1 and 20% on Ba2); and the lowest mode of the waves that double the cell, at A, is 55 cm⁻¹, moving the atoms mostly perpendicular to c, with 47% of its kinetic energy on Ba (28% on Ba1 and 19% on Ba2), 42% on Ta and 11% on O. A mode can be low because its atoms are heavy, so these shares needn't show which atom is held most loosely.", "At 600 K its phonons are strongly damped. Heat then also shifts their frequencies, which is left out, and can change the value by a third or more.", "A separate calculation of its harmonic spectrum, by frozen waves, found no imaginary mode at its own wavevectors."]}, "run_times": {"this_property": ["Drawing of randomly displaced supercells: 2 s on 4 vCPUs (Intel Xeon).", "r²SCAN+U single point, 48 runs (spin-polarised): from 12 s (90 atoms, 2 k-points) to 1.9 min (150 atoms, 6 k-points) on 16 vCPUs (AMD EPYC), summing to 31 min.", "PBEsol+U single point (30 atoms, 24 k-points, spin-polarised): 24 s on 4 vCPUs (AMD EPYC).", "PBEsol+U single point (30 atoms, 90 k-points, spin-polarised): 16 s on 16 vCPUs (AMD EPYC).", "PBEsol+U relaxation (30 atoms, 24 k-points, spin-polarised, 5 steps): 16 s on 16 vCPUs (AMD EPYC).", "PBEsol+U single point with band energies, 3 runs (30 atoms, 90 k-points, spin-polarised): from 25 s (bands at 20 k-points) to 40 s (bands at 73 k-points) on 16 vCPUs (AMD EPYC), summing to 91 s.", "PBEsol+U DFPT permittivity and Born charges with their ground state (30 atoms, 36 k-points, further k-points of its own for the field's response, spin-polarised): 69 s on 16 vCPUs (AMD EPYC).", "phono3py and FourPhonon, phonon Boltzmann transport with three-phonon scattering and randomly sampled four-phonon processes, after a fit of force constants to given forces (15 atoms, 567 three-phonon q-points): 4.1 min on 16 vCPUs (AMD EPYC).", "Together these used 10 vCPU-hours."]}}